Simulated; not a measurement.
{"formula": "Ba3Si2As4", "space_group": "C2/c", "property": "point defect", "of": {"defect": "O on As's site", "site": ["As", "8f", 0.2394, 0.4276, 0.2545]}, "method": {"name": "HSE06 supercell at one k-point, with the atoms held where r²SCAN+rVV10 left them after a search in PBEsol, and corrected for its size", "program": "VASP 6.6.1, with our DFT code for the band gap and the permittivities, and pydefect 0.10.1 for the correction", "known_error": "Twenty donors' levels were 0.13 eV from measured ones on average, but the eight deeper than 0.1 eV were 0.3 off and the worst 1.2."}, "notes": ["Charges from +1 to −1 were calculated, in a supercell of 54 atoms whose images lie 10.9 Å apart. There, at one mean-value k-point, away from Γ, VASP relaxed eleven defect structures with PBEsol, and then, with r²SCAN+rVV10, the best at each charge that the defect held. A relaxation stops, often at its first step in the second functional, once it is predicted to gain under 4 meV more in the first or 8 meV in the second, and that gain is counted. One that runs out of steps may have up to 50 meV left. The size correction (after Kumagai and Oba) uses a static permittivity of 16 to 21 by axis. Of two sites it is on the one that is lowest at a charge of +1, by 0.10 eV in PBEsol. Its other charges were started only there, and on another site its levels may differ.", "Only the nearest neighbours are listed, so longer bonds may be left out.", "A shallow level's depth isn't the hybrid's own, since the model takes its mass and permittivity from the study in r²SCAN."], "caution": "Some of these results are doubtful; see the notes after them.", "structure": {"cell": {"a": 9.566, "b": 17.481, "c": 7.718, "beta": 122.58}, "sites": [["Ba", "4e", 0, 0.0565, 0.25], ["Ba", "4e", 0, 0.5659, 0.25], ["Ba", "4e", 0, 0.8097, 0.25], ["Si", "8f", 0.148, 0.3186, 0.3435], ["As", "8f", 0.2394, 0.4276, 0.2545], ["As", "8f", 0.2455, 0.198, 0.2945]], "relaxed_in": "r²SCAN+rVV10", "starting_structure": "a measured one from the Crystallography Open Database"}, "values": {"host_band_gap_eV": 1.32, "stable_charges": [1, 0], "transition_levels": [{"charges": "+1/0", "above_valence_band_eV": 1.31, "below_conduction_band_eV": 0.02, "kind": "shallow donor"}]}, "ground_state": {"method": "r²SCAN+rVV10", "program": "our DFT code", "energy_above_hull_meV_per_atom": 0, "magnetic_order": "none"}, "notes_on_the_results": {"notes": ["VASP then ran HSE06 on two of the defect's structures and on the perfect cell, with the atoms held. Those are the states that were stable in r²SCAN or might become so, and the hybrid hasn't tested any other charge. The valence-band top is the perfect cell's highest level, moved by r²SCAN's step from its k-point to the true top, and the gap of 1.3 eV is HSE06's by our DFT code.", "As the Fermi level rises through the gap, the defect's charge goes from +1 to 0. (+1/0) is shallow: no deeper state of its electron was found, and a hydrogen-like model with a calculated band mass of 0.4 free-electron masses binds it by roughly 0.017 eV. No negative state was found to be stable in the gap.", "Counting from the valence-band top, the study from r²SCAN+rVV10's energies, in the same gap, has (+1/0) shallow, about 0.017 eV from the conduction-band bottom by a hydrogen-like model.", "At a charge of +1, it has 1 Si at 1.66 Å, where As had 1 Si at 2.35 Å, and lies 0.7 Å off the site.", "In HSE06 some of the charge is in a band at a charge of 0, so that state is left out.", "These further numbers aren't settled. A state at a charge of 0 isn't counted, since some of the charge is in a band. If it is counted, then by HSE06's own states, at +1 and 0, (+1/0) lies 0.20 eV inside the conduction band. The energy of so spread an electron depends on the cell. At its one k-point, the perfect crystal's lowest empty level lies 0.44 eV above the conduction-band bottom, and the electron gains up to 0.08 eV by exchange with itself.", "The remaining notes are on the crystal's structure and ground state.", "At its size, the gap in r²SCAN+rVV10 is typically 20 to 40% too narrow, by our tests, and can be under half the real one."]}, "run_times": {"this_property": ["Our DFT code, r²SCAN single point (18 atoms, 3×3×3 k-mesh): 14 s on 4 vCPUs (AMD EPYC).", "Our DFT code, r²SCAN single point (18 atoms, 80 k-points): 10 s on 16 vCPUs (AMD EPYC).", "Our DFT code, r²SCAN single point with band energies, 4 runs (18 atoms, 3×3×3 k-mesh): from 8 s (bands at 15 k-points) to 19 s (bands at 71 k-points) on 16 vCPUs (AMD EPYC), summing to 46 s.", "Our DFT code, r²SCAN single point with band energies (18 atoms, 36 k-points, bands at 4 k-points): 11 s on 4 vCPUs (AMD EPYC 9R45).", "Our DFT code, HSE06 single point with band energies (18 atoms, 36 k-points, bands at 4 k-points): 2.5 min on 32 vCPUs (AMD EPYC).", "Our DFT code, r²SCAN DFPT Γ-point phonons, permittivity and Born charges with their ground state (18 atoms, 48 k-points, further k-points of its own for the field's response): 9 s on one H100 GPU.", "pydefect, finite-size charge corrections, 11 runs: 2 to 3 s each on 4 vCPUs (AMD EPYC), summing to 24 s.", "Its runs, timed or not, include those on the perfect crystal, and the semilocal search for the defect's structures."]}}